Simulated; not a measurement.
{"formula": "Y2Au3Zn2", "space_group": "Cmcm", "property": "Bader charges", "method": {"name": "r²SCAN, with Bader's analysis of the density", "program": "our DFT code", "known_error": "In our tests on over 100 crystals, our DFT code's and VASP's mean charges of an element differed by 0.01 e in the median, and by about 0.3 e at most, in perchlorates, where our DFT code's match a calculation with all the electrons."}, "notes": ["Sites are numbered by element in the order of the structure's list, and are given only where an element's atoms differ by 0.05 e or more.", "A Bader charge is not an oxidation state: in a salt it's usually smaller, and in an alloy it also counts how the atoms share the space.", "Our own script averages the atoms' charges, and gives any maximum of the density on a bond between two like atoms of a non-metal or metalloid to those atoms.", "Electrons between the atoms, as in an electride, count as an atom's unless the density has a maximum there.", "The values leave out spin–orbit coupling."], "values": {"mean_charges_e": {"Y": 1.81, "Au": -1.33, "Zn": 0.18}, "charges_of_unlike_sites_e": {"Y1": 1.84, "Y2": 1.79}, "mean_basin_volumes_Å3": {"Y": 15.9, "Au": 27.3, "Zn": 15.2}}, "structure": {"cell": {"a": 4.028, "b": 19.229, "c": 7.444}, "sites": [["Y", "4c", 0, 0.058, 0.25], ["Y", "4c", 0, 0.8465, 0.25], ["Au", "4c", 0, 0.2277, 0.25], ["Au", "8f", 0, 0.4346, 0.0599], ["Zn", "8f", 0, 0.3077, 0.555]], "relaxed_in": "r²SCAN", "starting_structure": "a calculated one from the Alexandria database"}, "ground_state": {"method": "r²SCAN", "program": "our DFT code", "energy_above_hull_meV_per_atom": 42, "magnetic_order": "none"}, "run_times": {"this_property": ["Our DFT code, r²SCAN single point with Bader charges (14 atoms, 320 k-points): 12 s on 16 vCPUs (AMD EPYC)."]}}